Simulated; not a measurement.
{"formula": "Rb4BeSb2", "space_group": "R-3m", "property": "relaxed structure and formation energy", "method": {"name": "r²SCAN+rVV10", "program": "dft"}, "notes": ["A learned potential took the relaxation's first steps, and DFT finished it. No distortion of lower symmetry was looked for, except any that an order of spins or orbitals brings, so the crystal may be unstable against one.", "The values with spin–orbit coupling rest on a further run, with no atom moved. All the others leave it out.", "The hull is built from a list of measured and predicted phases of these elements, in the same method. Most of those were relaxed by a learned potential and then loosely by DFT, which in a few left the potential's cell as it was.", "A label such as Rb1 counts that element's sites, in the structure's order.", "The formation energy is relative to bcc Rb, hcp Be and rhombohedral Sb.", "Our list of phases has no other structure of this formula, so none was compared.", "The gap in r²SCAN+rVV10 is typically 20 to 30% too narrow, by our tests."], "structure": {"cell": {"a": 6.128, "c": 28.502}, "sites": [["Rb", "6c", 0, 0, 0.208], ["Rb", "6c", 0, 0, 0.3686], ["Be", "3a", 0, 0, 0], ["Sb", "6c", 0, 0, 0.0796]], "relaxed_in": "r²SCAN+rVV10", "before_relaxation": {"source": "a calculated one from the Open Quantum Materials Database", "space_group": "R-3m", "cell": {"a": 6.223, "c": 28.771}, "sites": [["Rb", "6c", 0, 0, 0.2088], ["Rb", "6c", 0, 0, 0.3713], ["Be", "3a", 0, 0, 0], ["Sb", "6c", 0, 0, 0.0796]]}}, "values": {"formation_energy_eV_per_atom": -0.475, "energy_above_hull_meV_per_atom": 0, "cohesive_energy_eV_per_atom": 2.3, "band_gap_eV": 1.33, "gap_is_direct": false, "least_direct_gap_eV": 1.38, "density_g_per_cm3": 3.19, "volume_Å3_per_atom": 44.13, "magnetic_order": "none", "formation_energy_with_spin_orbit_eV_per_atom": -0.475, "band_gap_with_spin_orbit_eV": 1.23, "least_direct_gap_with_spin_orbit_eV": 1.23, "dimensions_of_bonding": 3, "is_polar": false, "nearest_neighbours_Å": {"Be–Sb": 2.27, "Rb–Sb": 3.66, "Rb–Be": 3.68}, "neighbours": {"Rb1": "4 Sb (1 at 3.66 and 3 at 3.77 Å) and 7 Rb (3 at 4.25, 3 at 4.37 and 1 at 4.58 Å)", "Rb2": "3 Be at 3.68 Å, 3 Sb at 3.76 Å and 7 Rb (3 at 4.07, 3 at 4.37 and 1 at 4.58 Å)", "Be": "2 Sb at 2.27 Å (180° apart) and 6 Rb at 3.68 Å", "Sb": "1 Be at 2.27 Å and 7 Rb (1 at 3.66, 3 at 3.76 and 3 at 3.77 Å)"}, "lowest_mixture_of_other_formulas": [{"formula": "Rb2Sb", "space_group": "Pnma", "share_of_atoms": 0.857, "formation_energy_eV_per_atom": -0.549, "structure_is_by_analogy": true}, {"formula": "Be", "share_of_atoms": 0.143}], "energy_above_that_mixture_meV_per_atom": -4}, "notes_on_the_results": {"notes": ["The relaxed crystal is itself among the listed phases, one from OQMD.", "No moments survive from a start with parallel spins.", "The band gap is indirect, from the zone-boundary point k = (0.5, 0, 0.5) to Γ. The least direct gap lies at Γ. Here k is in the reciprocal axes of the conventional cell."], "on_the_method": {"known_error": "On compounds with a large volume per atom in our tests, it missed measured formation enthalpies by 0.06 eV per atom and volumes by 1.7% on average. Its competing phases and elements may have used any of our builds. Put on one zero, their energies agreed within 0.13 meV per atom in nine of ten, but about one magnetic run in fifty ended in another state."}}, "run_times": {"relaxation_and_ground_state": ["The learned potential PET-MAD, first guess at the structure, which DFT may not use (7 atoms): 12 s on 4 vCPUs (Intel Xeon).", "r²SCAN+rVV10 single point, 2 runs (7 atoms): 5 s (25 k-points) and 10 s (32 k-points, spin-polarised) on 4 vCPUs (AMD EPYC).", "r²SCAN+rVV10 relaxation (7 atoms, 32 k-points, 6 steps): 14 s on 4 vCPUs (AMD EPYC).", "r²SCAN+rVV10 relaxation (7 atoms, 196 k-points, 3 steps): 8 s on 16 vCPUs (AMD EPYC).", "r²SCAN+rVV10 single point with band energies, 3 runs (7 atoms, 32 k-points): from 8 s (bands at 19 k-points) to 13 s (bands at 40 k-points) on 4 vCPUs (AMD EPYC), summing to 29 s.", "r²SCAN+rVV10+SOC single point with band energies (7 atoms, 25 k-points, bands at 9 k-points): 7 s on 16 vCPUs (AMD EPYC).", "Together these used 8.7 vCPU-minutes."]}}